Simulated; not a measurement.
{"formula": "LuScO3", "space_group": "Pnma", "property": "spin–orbit splittings at the band edges", "method": {"name": "r²SCAN with spin–orbit coupling", "program": "dft", "known_error": "In our tests on 11 semiconductors with no atom heavier than tellurium, r²SCAN's split-off energies were typically 5% under the measured ones (in Carrier and Wei, arXiv:cond-mat/0403409), while its gaps are usually too narrow, and its spin splittings have had only one test against measurement (Sakano et al., arXiv:1205.3005)."}, "notes": ["The bands, and so the gap, were made self-consistent with spin–orbit coupling, with no atom moved.", "The crystal has an inversion, which with time reversal keeps every level twofold, so no band's spins are split.", "r²SCAN puts lutetium's filled 4f level too high, so it may form the valence top here or mix into it, where a real crystal's doesn't.", "Coordinates of k are in the reciprocal axes of the conventional cell.", "The remaining notes are on the crystal's structure and ground state.", "The gap in r²SCAN is typically 20 to 30% too narrow, by our tests."], "structure": {"cell": {"a": 5.647, "b": 7.896, "c": 5.337}, "sites": [["Lu", "4c", 0.064, 0.25, 0.4772], ["Sc", "4a", 0, 0, 0], ["O", "4c", 0.4363, 0.25, 0.6391], ["O", "8d", 0.1922, 0.5729, 0.6887]], "relaxed_in": "r²SCAN", "starting_structure": "a calculated one from the Materials Project"}, "values": {"r²SCAN_gap_without_the_coupling_eV": 5.18, "r²SCAN_gap_with_the_coupling_eV": 5.14, "valence_top_at": "Γ", "conduction_bottom_at": "zone-boundary point k = (0.5, 0, 0.5)", "valence_spin_splitting_meV": 0, "valence_spin_splitting_coefficient_α_eV_Å": 0, "conduction_spin_splitting_meV": 0, "conduction_spin_splitting_coefficient_α_eV_Å": 0}, "ground_state": {"method": "r²SCAN", "program": "dft", "energy_above_hull_meV_per_atom": 43, "magnetic_order": "none"}, "notes_on_the_results": {"notes": ["Without the coupling, neither edge is a threefold level that lies clear of the other bands, so no split-off energy is given."]}, "run_times": {"this_property": ["r²SCAN+SOC single point with band energies (20 atoms, 36 k-points, with a search for the band edges): 8.1 min on 16 vCPUs (Intel Xeon)."]}}